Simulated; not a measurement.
{"series": "Zn adatoms at steps of Au", "what_changes": "the step", "about": "These values are gathered from the members' own records, and the series may have further members that aren't given here. A pair of members is compared in the methods that have both. The methods disagree on it if two put it in opposite orders, each by more than any stated margin, and it's otherwise too close to tell if one is within that margin. Signs are counted likewise. A percentage is null where the mean size is within the margin. Agreement between methods doesn't show that they're right.", "quantities": [{"quantity": "barrier for hopping along the step's foot, in eV", "methods_and_checks": ["Plane-wave PAW in the DFT code. Sites and paths were searched on a learned potential that was corrected to each member's first method, and were converged in every semilocal one, while any hybrid's values are single points. The steps lie only four to six rows apart, and wider terraces weren't tried. That, the slab's thinness and its k-mesh can each move a small value by a large part of itself. A barrier for hopping is the highest saddle on the lowest route that was found from the adatom's lowest site to a copy of it, less that site's energy. Against 5 measured barriers along steps, r²SCAN+rVV10's median error is 35% (0.27 eV), and against 10 measured Ehrlich–Schwoebel barriers it is 0.15 eV (120% of their mean size), with 0.68 eV the worst. PBEsol's are 39% and 136%, and RPBE's 30% and 98%. Always guessing the median measured value would err by 18% and 0.05 eV (44%), so both miss our marks. It was noticed afterwards that one measured descent probably counts from a trap at the step's brink. Counted so, r²SCAN+rVV10's median error falls to 0.10 eV (85%), which still misses. Real steps have kinks, at which descent can be easier."], "members": [{"member": "a B step (with a triangular microfacet) of Au(111)", "r²SCAN+rVV10": 0.136, "PBEsol": 0.153, "RPBE": 0.062}, {"member": "a close-packed step of Au(100)", "note": "Its own record lists a doubt.", "r²SCAN+rVV10": 0.531, "PBEsol": 0.548, "RPBE": 0.404}, {"member": "an A step (with a square microfacet) of Au(111)", "r²SCAN+rVV10": 0.539, "PBEsol": 0.548, "RPBE": 0.458}], "agreement": {"margin": 0.02, "all methods": {"on_each_member's_sign": {"agree": 3, "disagree": 0}, "on_each_pair's_order": {"agree": 2, "disagree": 0, "too_close_to_tell": 1}}, "PBEsol against r²SCAN+rVV10": {"on_each_member's_sign": {"agree": 3, "disagree": 0}, "on_each_pair's_order": {"agree": 2, "disagree": 0, "too_close_to_tell": 1}, "mean_difference": 0.0143, "mean_absolute_difference_as_percent_of_the_mean_size": 3.6, "mean_absolute_difference_in_changes_between_members_as_percent_of_their_mean_size": 2.0}, "RPBE against r²SCAN+rVV10": {"on_each_member's_sign": {"agree": 3, "disagree": 0}, "on_each_pair's_order": {"agree": 2, "disagree": 0, "too_close_to_tell": 1}, "mean_difference": -0.094, "mean_absolute_difference_as_percent_of_the_mean_size": 23.4, "mean_absolute_difference_in_changes_between_members_as_percent_of_their_mean_size": 13.2}}}, {"quantity": "Ehrlich–Schwoebel barrier, by a hop, in eV", "methods_and_checks": ["Plane-wave PAW in the DFT code. Sites and paths were searched on a learned potential that was corrected to each member's first method, and were converged in every semilocal one, while any hybrid's values are single points. The steps lie only four to six rows apart, and wider terraces weren't tried. That, the slab's thinness and its k-mesh can each move a small value by a large part of itself. An Ehrlich–Schwoebel barrier is the descent's saddle less that of the terrace's hop. Against 5 measured barriers along steps, r²SCAN+rVV10's median error is 35% (0.27 eV), and against 10 measured Ehrlich–Schwoebel barriers it is 0.15 eV (120% of their mean size), with 0.68 eV the worst. PBEsol's are 39% and 136%, and RPBE's 30% and 98%. Always guessing the median measured value would err by 18% and 0.05 eV (44%), so both miss our marks. It was noticed afterwards that one measured descent probably counts from a trap at the step's brink. Counted so, r²SCAN+rVV10's median error falls to 0.10 eV (85%), which still misses. Real steps have kinks, at which descent can be easier."], "members": [{"member": "a B step (with a triangular microfacet) of Au(111)", "r²SCAN+rVV10": -0.034, "PBEsol": -0.035, "RPBE": -0.093}, {"member": "a close-packed step of Au(100)", "note": "Its own record lists a doubt.", "r²SCAN+rVV10": 0.128, "PBEsol": 0.103, "RPBE": 0.057}, {"member": "an A step (with a square microfacet) of Au(111)", "r²SCAN+rVV10": -0.064, "PBEsol": -0.038, "RPBE": -0.122}], "agreement": {"margin": 0.02, "all methods": {"on_each_member's_sign": {"agree": 3, "disagree": 0}, "on_each_pair's_order": {"agree": 2, "disagree": 0, "too_close_to_tell": 1}}, "PBEsol against r²SCAN+rVV10": {"on_each_member's_sign": {"agree": 3, "disagree": 0}, "on_each_pair's_order": {"agree": 2, "disagree": 0, "too_close_to_tell": 1}, "mean_difference": 0.0, "mean_absolute_difference_as_percent_of_the_mean_size": 23.0, "mean_absolute_difference_in_changes_between_members_as_percent_of_their_mean_size": 26.6}, "RPBE against r²SCAN+rVV10": {"on_each_member's_sign": {"agree": 3, "disagree": 0}, "on_each_pair's_order": {"agree": 3, "disagree": 0}, "mean_difference": -0.0627, "mean_absolute_difference_as_percent_of_the_mean_size": 83.2, "mean_absolute_difference_in_changes_between_members_as_percent_of_their_mean_size": 6.8}}}, {"quantity": "Ehrlich–Schwoebel barrier, by exchange, in eV", "methods_and_checks": ["Plane-wave PAW in the DFT code. Sites and paths were searched on a learned potential that was corrected to each member's first method, and were converged in every semilocal one, while any hybrid's values are single points. The steps lie only four to six rows apart, and wider terraces weren't tried. That, the slab's thinness and its k-mesh can each move a small value by a large part of itself. An Ehrlich–Schwoebel barrier is the descent's saddle less that of the terrace's hop. Against 5 measured barriers along steps, r²SCAN+rVV10's median error is 35% (0.27 eV), and against 10 measured Ehrlich–Schwoebel barriers it is 0.15 eV (120% of their mean size), with 0.68 eV the worst. PBEsol's are 39% and 136%, and RPBE's 30% and 98%. Always guessing the median measured value would err by 18% and 0.05 eV (44%), so both miss our marks. It was noticed afterwards that one measured descent probably counts from a trap at the step's brink. Counted so, r²SCAN+rVV10's median error falls to 0.10 eV (85%), which still misses. Real steps have kinks, at which descent can be easier."], "members": [{"member": "a B step (with a triangular microfacet) of Au(111)", "r²SCAN+rVV10": -0.084, "PBEsol": -0.029, "RPBE": -0.06}, {"member": "a close-packed step of Au(100)", "note": "Its own record lists a doubt.", "r²SCAN+rVV10": -0.199, "PBEsol": -0.136, "RPBE": -0.12}, {"member": "an A step (with a square microfacet) of Au(111)", "r²SCAN+rVV10": -0.17, "PBEsol": -0.103, "RPBE": -0.149}], "agreement": {"margin": 0.02, "all methods": {"on_each_member's_sign": {"agree": 3, "disagree": 0}, "on_each_pair's_order": {"agree": 2, "disagree": 1}}, "PBEsol against r²SCAN+rVV10": {"on_each_member's_sign": {"agree": 3, "disagree": 0}, "on_each_pair's_order": {"agree": 3, "disagree": 0}, "mean_difference": 0.0617, "mean_absolute_difference_as_percent_of_the_mean_size": 40.8, "mean_absolute_difference_in_changes_between_members_as_percent_of_their_mean_size": 10.4}, "RPBE against r²SCAN+rVV10": {"on_each_member's_sign": {"agree": 3, "disagree": 0}, "on_each_pair's_order": {"agree": 2, "disagree": 1}, "mean_difference": 0.0413, "mean_absolute_difference_as_percent_of_the_mean_size": 27.4, "mean_absolute_difference_in_changes_between_members_as_percent_of_their_mean_size": 50.4}}}, {"quantity": "energy at the step's foot, from the terrace, in eV", "methods_and_checks": ["Plane-wave PAW in the DFT code. Sites and paths were searched on a learned potential that was corrected to each member's first method, and were converged in every semilocal one, while any hybrid's values are single points. The steps lie only four to six rows apart, and wider terraces weren't tried. That, the slab's thinness and its k-mesh can each move a small value by a large part of itself. It is negative where the step's foot binds the adatom more strongly than the terrace does. It wasn't checked against measurements."], "members": [{"member": "a B step (with a triangular microfacet) of Au(111)", "r²SCAN+rVV10": -0.551, "PBEsol": -0.547, "RPBE": -0.319}, {"member": "a close-packed step of Au(100)", "note": "Its own record lists a doubt.", "r²SCAN+rVV10": -0.104, "PBEsol": -0.103, "RPBE": -0.041}, {"member": "an A step (with a square microfacet) of Au(111)", "r²SCAN+rVV10": -0.768, "PBEsol": -0.715, "RPBE": -0.554}], "agreement": {"margin": 0.02, "all methods": {"on_each_member's_sign": {"agree": 3, "disagree": 0}, "on_each_pair's_order": {"agree": 3, "disagree": 0}}, "PBEsol against r²SCAN+rVV10": {"on_each_member's_sign": {"agree": 3, "disagree": 0}, "on_each_pair's_order": {"agree": 3, "disagree": 0}, "mean_difference": 0.0193, "mean_absolute_difference_as_percent_of_the_mean_size": 4.1, "mean_absolute_difference_in_changes_between_members_as_percent_of_their_mean_size": 7.8}, "RPBE against r²SCAN+rVV10": {"on_each_member's_sign": {"agree": 3, "disagree": 0}, "on_each_pair's_order": {"agree": 3, "disagree": 0}, "mean_difference": 0.17, "mean_absolute_difference_as_percent_of_the_mean_size": 35.8, "mean_absolute_difference_in_changes_between_members_as_percent_of_their_mean_size": 25.5}}}, {"quantity": "adsorption energy at the step's foot, in eV", "methods_and_checks": ["Plane-wave PAW in the DFT code. Sites and paths were searched on a learned potential that was corrected to each member's first method, and were converged in every semilocal one, while any hybrid's values are single points. The steps lie only four to six rows apart, and wider terraces weren't tried. That, the slab's thinness and its k-mesh can each move a small value by a large part of itself. An adsorption energy is from the clean slab and the free atom, and is negative where the atom binds. Against 26 measured adsorption energies of metal atoms, nearly all on metals, r²SCAN+rVV10's median error is 26% (0.53 eV; always guessing the measured median gives 15%), and it binds too strongly in 21. That misses our mark of 10%."], "members": [{"member": "a B step (with a triangular microfacet) of Au(111)", "r²SCAN+rVV10": -2.1, "PBEsol": -2.029, "RPBE": -1.038}, {"member": "a close-packed step of Au(100)", "note": "Its own record lists a doubt.", "r²SCAN+rVV10": -2.209, "PBEsol": -2.122, "RPBE": -1.168}, {"member": "an A step (with a square microfacet) of Au(111)", "r²SCAN+rVV10": -2.191, "PBEsol": -2.082, "RPBE": -1.171}], "agreement": {"margin": 0.02, "all methods": {"on_each_member's_sign": {"agree": 3, "disagree": 0}, "on_each_pair's_order": {"agree": 2, "disagree": 0, "too_close_to_tell": 1}}, "PBEsol against r²SCAN+rVV10": {"on_each_member's_sign": {"agree": 3, "disagree": 0}, "on_each_pair's_order": {"agree": 2, "disagree": 0, "too_close_to_tell": 1}, "mean_difference": 0.089, "mean_absolute_difference_as_percent_of_the_mean_size": 4.1, "mean_absolute_difference_in_changes_between_members_as_percent_of_their_mean_size": 34.9}, "RPBE against r²SCAN+rVV10": {"on_each_member's_sign": {"agree": 3, "disagree": 0}, "on_each_pair's_order": {"agree": 2, "disagree": 0, "too_close_to_tell": 1}, "mean_difference": 1.04, "mean_absolute_difference_as_percent_of_the_mean_size": 48.0, "mean_absolute_difference_in_changes_between_members_as_percent_of_their_mean_size": 38.5}}}]}